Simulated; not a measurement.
{"formula": "La3FeAl3Ge2", "space_group": "P-62m", "property": "surface energy and work function", "of": {"face": "(1 0 -1 0)", "termination": "La, with Ge at 0.46 Å beneath it as cut"}, "method": {"name": "r²SCAN on a slab", "program": "dft", "known_error": "In our r²SCAN tests on four faces of Fe and Ni, work functions were 0.25 to 1.0 eV too low, and Fe's mean surface energy matched measurement; other magnets' are untested."}, "notes": ["The slab was started in the crystal's magnetic order, and no other was tried at the face.", "The surface stress is rough: in our test on one face of a metal, it went from 0.8 to 1.9 N/m with the mesh and the thickness.", "The moments are sizes, for each element's outermost atoms, however deep those lie. Each is within a sphere whose radius is about 0.4 of its atom's shortest bond, so a change in that bond at the face changes the value by that alone.", "The cut breaks 12.5 La–Al (3.52 Å), 12.5 La–Ge (3.12 Å), 12.5 La–La (3.85 Å) and 6.2 Al–Ge (2.95 Å) bonds per nm², for the two new faces together.", "The slab is bare and stoichiometric. A learned potential (PET-OMat) chose its cut and starting positions, from which r²SCAN relaxed it. A reconstruction may have been missed, and no other thickness was tried.", "The remaining notes are on the crystal's structure and ground state.", "r²SCAN puts the magnetic metals Cr, Fe and Co too low in energy beside many of their compounds, so one that has been made can seem unstable, most of all where that element is among its competing phases.", "r²SCAN can give a metal moments that are too large, or that the real one lacks, and can choose the wrong order."], "caution": "Some of these results are doubtful; see the notes after them.", "values": {"surface_energy_J_per_m2": 1.05, "work_function_eV": 2.53, "tensile_surface_stress_averaged_over_directions_N_per_m": 0.5, "outer_atoms_move_out_from_slab_middle_A": {"La": -0.03}, "moment_within_spheres_of_topmost_atoms_μB": {"Fe": 2.43}, "their_moment_within_spheres_in_the_crystal_μB": {"Fe": 2.53}}, "structure": {"cell": {"a": 7.311, "c": 4.377}, "sites": [["La", "3f", 0.4056, 0, 0], ["Fe", "1a", 0, 0, 0], ["Al", "3g", 0.7821, 0, 0.5], ["Ge", "2d", "1/3", "2/3", 0.5]], "relaxed_in": "r²SCAN", "starting_structure": "a calculated one from the Alexandria database", "slab": {"atoms": 36, "thickness_A": 12.7, "surface_cell": {"a": 7.31, "b": 8.75, "gamma": 90.0}}}, "ground_state": {"method": "r²SCAN", "program": "dft", "energy_above_hull_meV_per_atom": 66, "magnetic_order": "antiferromagnetic"}, "notes_on_the_results": {"notes": ["Those differ slightly, which adds to the error of any difference between the runs, and can by itself fail a check."]}, "run_times": {"this_property": ["The learned potential PET-OMat, first guess at the structure, which DFT may not use (18 atoms): 7 s on 4 vCPUs (AMD EPYC).", "The learned potential PET-OMat, screening and relaxations of candidate slabs, 4 runs: from 37 s (at most 96 atoms, 1 face) to 2.1 min (at most 146 atoms, 3 faces) on 16 vCPUs (AMD EPYC), summing to 5.5 min.", "r²SCAN relaxation in a fixed cell, 2 runs (spin-polarised, cell with vacuum): 3.0 min (36 atoms, 25 k-points, 8 steps) and 3.9 min (54 atoms, 15 k-points, 7 steps) on 16 vCPUs (Intel Xeon).", "r²SCAN single point, 5 runs (spin-polarised): from 1.9 min (18 atoms, 8×8×8 k-mesh) to 9.9 min (18 atoms, 616 k-points) on 16 vCPUs (Intel Xeon), summing to 26 min.", "r²SCAN relaxation in a fixed cell (36 atoms, 25 k-points, spin-polarised, cell with vacuum, 7 steps): 9.7 min on 16 vCPUs (Intel Xeon).", "r²SCAN single point (36 atoms, 64 k-points, spin-polarised, cell with vacuum): 6.6 min on 16 vCPUs (Intel Xeon).", "Together these used 15 vCPU-hours.", "These runs were for 3 cuts of its faces together."]}}